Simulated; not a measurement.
{"formula": "ZnS", "space_group": "P6_3mc", "property": "quasiparticle band gap", "method": {"name": "G₀W₀ from r²SCAN, without phonons or spin–orbit coupling, but for the values that name the coupling", "program": "dft", "known_error": "In our tests on 44 semiconductors without heavy atoms, none an oxide, G₀W₀ from r²SCAN missed the measured band gap by 0.15 eV on average, and was more often too wide."}, "notes": ["For the gap with spin–orbit coupling, each band edge is moved as the coupling moves it in r²SCAN.", "Excitons absorb light below this gap: by some tens of meV in a covalent semiconductor, by up to several tenths of an eV in an oxide, and by 1 to 4 eV where molecular ions or separate groups, such as NO₂⁻ or VO₄³⁻, hold them.", "The DFT code gives the quasiparticle levels, and our own scripts extrapolate them in plane waves and k-points and interpolate them onto a denser mesh of k-points."], "structure": {"cell": {"a": 3.806, "c": 6.245}, "sites": [["Zn", "2b", "1/3", "2/3", 0], ["S", "2b", "1/3", "2/3", 0.3743]], "relaxed_in": "r²SCAN", "starting_structure": "a measured one from the Crystallography Open Database"}, "values": {"band_gap_eV": 3.77, "gap_type": "direct", "valence_top_at": "Γ", "conduction_bottom_at": "Γ", "least_direct_gap_eV": 3.77, "numerical_error_eV": 0.06, "quasiparticle_weight_at_valence_top": 0.78, "quasiparticle_weight_at_conduction_bottom": 0.82, "gap_between_the_same_states_in_r²SCAN_eV": 2.78, "gap_between_the_same_states_with_bare_exchange_eV": 10.1, "band_gap_with_spin_orbit_eV": 3.75, "least_direct_gap_with_spin_orbit_eV": 3.75}, "measured": ["The measured band gap is 3.87 eV, at an unstated temperature, taken here to be of the form with space group P6_3mc (quoted by Ulian et al., American Mineralogist, 2020).", "A measured gap includes the effects of vibrations and of spin–orbit coupling, which usually narrow it, and an optical one is lower again by the exciton's binding. Where the gap is indirect, a value that isn't said to be direct or indirect may be the lowest direct gap.", "Measured: band gap 3.91 eV (2H, 2 K, gap at Gamma)."], "ground_state": {"method": "r²SCAN", "program": "dft", "energy_above_hull_meV_per_atom": 0, "band_gap_eV": 2.78, "magnetic_order": "none"}, "notes_on_the_results": {"notes": ["On 144 k-points, with the screening and the empty bands cut off at 100 eV, G₀W₀'s gap is an unconverged 3.71 eV. Extrapolating the mesh, from 64 and 144 points, changes that by +0.01 eV. Extrapolating the basis, by runs with harder PAW files and cutoffs of up to 400 eV on a coarser mesh, and by a remainder that is fitted to higher cutoffs in small cells, changes it by +0.05 eV. The numerical error is about ±0.06 eV, mostly from the basis.", "Spin–orbit coupling changes r²SCAN's gap by under 0.02 eV."]}, "run_times": {"this_property": ["G₀W₀@r²SCAN quasiparticle energies with their ground state, 6 runs (4 atoms): from 5 s (2×2×2 k-mesh, 196 bands, 100 eV screening cutoff) to 37 s (2×2×2 k-mesh, 1,449 bands, 400 eV screening cutoff) on 4 vCPUs (Intel Xeon), summing to 1.7 min.", "r²SCAN single point with band energies (4 atoms, 144 k-points, bands at 23 k-points): 4 s on 4 vCPUs (Intel Xeon).", "r²SCAN+SOC single point with band energies (4 atoms, 144 k-points, with a search for the band edges over many further k-points): 10 s on 16 vCPUs (Intel Xeon).", "Together these used 9.6 vCPU-minutes."]}}